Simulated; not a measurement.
{"formula": "Pd4Al3Ge", "space_group": "R3", "property": "Bader charges", "method": {"name": "r²SCAN, with Bader's analysis of the density", "program": "our DFT code", "known_error": "In our tests on over 100 crystals, our DFT code's and VASP's mean charges of an element differed by 0.01 e in the median, and by about 0.3 e at most, in perchlorates, where our DFT code's match a calculation with all the electrons."}, "notes": ["Sites are numbered by element in the order of the structure's list, and are given only where an element's atoms differ by 0.05 e or more.", "A Bader charge is not an oxidation state: in a salt it's usually smaller, and in an alloy it also counts how the atoms share the space.", "Our own script averages the atoms' charges, and gives any maximum of the density on a bond between two like atoms of a non-metal or metalloid to those atoms.", "Electrons between the atoms, as in an electride, count as an atom's unless the density has a maximum there."], "structure": {"cell": {"a": 6.923, "c": 8.427}, "sites": [["Pd", "3a", 0, 0, 0], ["Pd", "9b", 0.0302, 0.7673, 0.4711], ["Al", "9b", 0.1091, 0.401, 0.9031], ["Ge", "3a", 0, 0, 0.6979]], "relaxed_in": "r²SCAN", "starting_structure": "a calculated one from the Materials Project"}, "values": {"mean_charges_e": {"Pd": -1.4, "Al": 1.81, "Ge": 0.19}, "charges_of_unlike_sites_e": {"Pd1": -1.59, "Pd2": -1.34}, "mean_basin_volumes_Å3": {"Pd": 20.4, "Al": 6.8, "Ge": 14.5}}, "ground_state": {"method": "r²SCAN", "program": "our DFT code", "energy_above_hull_meV_per_atom": 24, "magnetic_order": "none"}, "run_times": {"this_property": ["Our DFT code, r²SCAN single point with Bader charges (8 atoms, 686 k-points): 47 s on 4 vCPUs (AMD EPYC)."]}}